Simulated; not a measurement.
{"formula": "GaGeBr5", "space_group": "Cc", "property": "refractive index and optical absorption", "method": {"name": "r²SCAN+rVV10 by independent particles, moved to HSE06's gap, without excitons, local fields, phonons or spin–orbit coupling", "program": "dft", "known_error": "In our tests on 54 crystals with direct gaps over 1.2 eV, it missed the refractive index measured below the gap by 3% on average, while Abbe numbers were about a quarter too high, and absorption near the edge was often only half the measured."}, "notes": ["The onsets share the error of HSE06's gap. In our tests on 31 oxides and halides of Zn, Cd, Ga, In, Ge, Sn or Sb, HSE06's gap was nearly always narrower than the measured one, by 0.55 eV on average.", "The remaining notes are on the crystal's structure and ground state.", "The gap of a halide in r²SCAN+rVV10 is typically 25 to 35% too narrow, by our tests."], "caution": "The crystal's structure or ground state is in some doubt; see the notes after the results.", "values": {"refractive_index_at_long_wavelengths": 2.03, "electronic_permittivity": 4.11, "refractive_index_at_589_nm": 2.12, "refractive_index_at_589_nm_by_polarisation": {"at 58° from c": 2.08, "along b": 2.12, "at 31° from a": 2.18}, "birefringence_at_long_wavelengths": 0.066, "birefringence_at_589_nm": 0.102, "abbe_number": 13, "onset_of_direct_absorption_at_1_per_μm_eV": 3.29, "onset_above_band_gap_eV": 0.1, "onset_of_direct_absorption_at_10_per_μm_eV": 3.71, "direct_absorption_at_589_nm_per_μm": 0, "efficiency_of_an_ideal_solar_cell_0.5_μm_thick_by_direct_absorption_percent": 2.2}, "structure": {"cell": {"a": 11.127, "b": 9.161, "c": 10.185, "beta": 116.86}, "sites": [["Ga", "4a", 0, 0.1883, 0], ["Ge", "4a", 0.256, 0.2055, 0.7312], ["Br", "4a", 0.0877, 0.2989, 0.5099], ["Br", "4a", 0.134, 0.3121, 0.9145], ["Br", "4a", 0.1456, 0.0603, 0.2191], ["Br", "4a", 0.3339, 0.4464, 0.3181], ["Br", "4a", 0.4212, 0.1178, 0.5965]], "relaxed_in": "r²SCAN+rVV10", "starting_structure": "a calculated one from the Alexandria database"}, "ground_state": {"method": "r²SCAN+rVV10", "program": "dft", "energy_above_hull_meV_per_atom": 49, "magnetic_order": "none"}, "notes_on_the_results": {"notes": ["Every transition is moved up by 0.57 eV, which makes the least direct gap 3.20 eV, as in HSE06. That is also its band gap, to within 0.02 eV.", "The transition across r²SCAN+rVV10's least direct gap, at Γ, is weak: its Kane energy 2|p|²/m is 0.50 eV, as a mean over polarisations. The first transition at that point whose mean Kane energy is 1 eV or more lies 0.96 eV higher.", "Some polarisation reaches 1 per μm at 3.21 eV, and at 3.62 eV all of them do, a spread of 0.40 eV. The first polarisation lies at 26° from a and the last at 55° from a, 81° apart.", "Up to 10 eV, the mean ε₂, smoothed by 0.1 eV, has peaks of 4.3 at 5.0 eV, 3.9 at 5.8 eV and 3.6 at 7.6 eV.", "Sunlight (AM1.5G) offers 1.1 mA/cm² above the band gap of 3.19 eV, of which a film 500 nm thick on a mirror, with no reflection at its front, absorbs 0.8. With only the radiative loss of a perfect absorber with that gap, a film's efficiency would be 2.2%.", "The remaining notes are on the crystal's structure and ground state.", "The crystal's relaxation moved far from the starting structure."]}, "run_times": {"this_property": ["HSE06 single point with band energies (14 atoms, 30 k-points, bands at 5 k-points): 20 s on 32 vCPUs (Intel Xeon).", "r²SCAN+rVV10 single point with independent-particle optics (14 atoms, 36 k-points, 18-point k-mesh for the optics, 142 bands, k·p interpolation between the k-points): 2.6 min on 4 vCPUs (Intel Xeon).", "r²SCAN+rVV10 single point with independent-particle optics (14 atoms, 36 k-points, 1 k-point for the optics, 33 empty bands): 91 s on 4 vCPUs (Intel Xeon).", "Together these used 27 vCPU-minutes."]}}